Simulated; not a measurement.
{"formula": "Co4NiPt", "space_group": "Pmmm", "property": "plasma frequency and Fermi velocity", "method": {"name": "r²SCAN", "program": "The DFT code and BoltzTraP2 26.3.1", "known_error": "In our tests on 28 metals, its plasma frequencies missed the measured ones by 13% in the median and were mostly too high, most of all in the magnets Fe and FeSn, at 1.7 and 2.6 times the measured."}, "notes": ["BoltzTraP2 interpolated the bands from 1220 irreducible k-points. The sums over the Fermi surface are at 300 K, without spin–orbit coupling. The plasma frequency is Drude's, unscreened. All electrons are taken to have one mean free path λ, which isn't calculated. Correlations that make electrons heavier are left out.", "These are the figures of the magnetic order that is given, and can change much with that order.", "The remaining notes are on the crystal's structure and ground state.", "r²SCAN puts the magnetic metals Cr, Fe and Co too low in energy beside many of their compounds, so one that has been made can seem unstable, most of all where that element is among its competing phases.", "r²SCAN can give a metal moments that are too large, or that the real one lacks, and can choose the wrong order."], "values": {"plasma_frequency_eV": 6.28, "rms_fermi_velocity_1e5_m_per_s": 4.38, "resistivity_times_mean_free_path_1e-16_ohm_m2": 7.44, "lowest_plasma_frequency_eV": 5.99, "highest_plasma_frequency_eV": 6.7, "resistivity_times_mean_free_path_along_best_axis_1e-16_ohm_m2": 6.22, "resistivity_times_mean_free_path_along_worst_axis_1e-16_ohm_m2": 9.17, "spin_polarisation_of_current_percent": 49}, "structure": {"cell": {"a": 2.576, "b": 3.504, "c": 7.73}, "sites": [["Co", "2q", 0, 0, 0.3124], ["Co", "2t", 0.5, 0.5, 0.1589], ["Ni", "1a", 0, 0, 0], ["Pt", "1h", 0.5, 0.5, 0.5]], "relaxed_in": "r²SCAN", "starting_structure": "a calculated one from the Alexandria database"}, "ground_state": {"method": "r²SCAN", "program": "dft", "energy_above_hull_meV_per_atom": 84, "magnetic_order": "ferromagnetic"}, "notes_on_the_results": {"notes": ["The plasma frequency is 6.70 eV along a, 6.14 along b and 5.99 along c, with a root mean square of 6.28.", "The resistivity times λ is 6.22 × 10⁻¹⁶ Ω m² along a, 7.50 along b and 9.17 along c, with a harmonic mean of 7.44.", "The mean plasma frequency is 5.43 eV for the majority spin and 3.17 eV for the minority spin, which add in squares. In these sums the two spins have 0.13 and 0.78 states per eV and atom, with root-mean-square velocities of 9.86 and 2.39 × 10⁵ m/s. With one relaxation time, the current's spin polarisation is 49%, in favour of the majority spin."]}, "run_times": {"this_property": ["r²SCAN single point with band energies, 7 runs (6 atoms, 1,232 k-points, spin-polarised): from 14 s (bands at 406 k-points) to 50 s (bands at 407 k-points) on 16 vCPUs, summing to 3.2 min.", "BoltzTraP2, band interpolation and Boltzmann transport, 3 runs (6 atoms, 18 bands): from 37 s (469 irreducible k-points) to 65 s (1,220 irreducible k-points) on 4 vCPUs (AMD EPYC), summing to 2.5 min.", "Together these used 62 vCPU-minutes."]}}